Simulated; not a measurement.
{"formula": "MgTi2O4", "space_group": "P1", "property": "orbital make-up of the electronic states", "method": {"name": "r²SCAN+U (U = 1.4 eV on Ti), with Löwdin's projections of the states", "program": "our DFT code", "known_error": "In our tests on eleven compounds of Cr to Ni, VASP's U, which acts on other orbitals than our DFT code's, gave the d states 1 to 9 points more of the valence edge, in one made the lowest empty state another band's, and moved the d states' centre up by up to 0.4 eV and the anion's p down by up to 0.6 in the five where those were compared, while another choice of orbitals often changes a share by 10 to 60% of itself."}, "notes": ["Our DFT code projects the states on free atoms' orbitals, made orthogonal by Löwdin's method, and our own script averages over energy, so counts and shares are approximate.", "A shell's centre is the mean energy of the middle 80% of its filled states, over all its element's atoms, and its marks are the means around their 10% and 90% points. Its count includes its share of the bonds, so a formally empty shell has one too.", "What a shell has below the lowest energy that is counted, as in the 2s bands of N, O and F, is left out, so its count can be short.", "Energies are from the valence-band top, and states are counted down to −12 eV. A shell may have gaps between its marks, so its centre is a mean and needn't be a level. Weight in a distant band can pull a mark far out, and the centre too.", "The U lowers the filled states of the shell that it acts on and raises the empty ones, so these figures depend on its size.", "The shares of the highest filled and the lowest empty state are means over any states that are degenerate with them. Those within 0.3 eV can differ, since a flatter band nearby can outweigh that state.", "The rest of the states lies in shells that aren't named, such as most elements' outer s, or in no orbital, as between the atoms. Most metals' empty p shells aren't projected on, so their neighbours' counts and shares take in part of that weight.", "The remaining notes are on the crystal's structure and ground state.", "r²SCAN+U can choose the wrong magnetic order, or give one to a crystal that really has none.", "A U can give moments to a compound with one d electron that really has none, as it does the metal SrVO₃, and VO₂, whose ions really pair.", "With a U, an order of the d orbitals can distort a crystal far more than it really does."], "caution": "The crystal's structure or ground state is in some doubt; see the notes after the results.", "values": {"filled_shells": {"Ti 3d": {"electrons_per_atom": 2.2, "centre_eV": -4.05, "lower_mark_eV": -7.3, "upper_mark_eV": -0.5}, "O 2p": {"electrons_per_atom": 5.1, "centre_eV": -5.72, "lower_mark_eV": -7.3, "upper_mark_eV": -4.4}}, "shares_within_0.3_eV_of_the_valence_band_top_percent": {"Ti 3d": 88, "O 2p": 10, "the rest": 2}, "shares_within_0.3_eV_of_the_conduction_band_bottom_percent": {"Ti 3d": 88, "O 2p": 9, "the rest": 3}, "shares_of_the_highest_filled_state_percent": {"Ti 3d": 91, "O 2p": 7, "the rest": 1}, "shares_of_the_lowest_empty_state_percent": {"Ti 3d": 89, "O 2p": 8, "the rest": 3}, "other_spins_edge_below_the_valence_band_top_eV": 0.48, "other_spins_edge_above_the_conduction_band_bottom_eV": 0.05, "top_and_bottom_have_opposite_spins": true}, "structure": {"cell": {"a": 5.959, "b": 6.074, "c": 19.993, "alpha": 98.55, "beta": 90.08, "gamma": 119.37}, "sites": [["Mg", "1a", 0, 0, 0], ["Mg", "1a", 0.0271, 0.0542, 0.5955], ["Mg", "1a", 0.1233, 0.247, 0.8748], ["Mg", "1a", 0.2463, 0.4889, 0.749], ["Mg", "1a", 0.2833, 0.5637, 0.3425], ["Mg", "1a", 0.4888, 0.9842, 0.4996], ["Mg", "1a", 0.7566, 0.5104, 0.2497], ["Mg", "1a", 0.878, 0.7536, 0.1252], ["Ti", "1a", 0.0003, 0.4965, 0.0003], ["Ti", "1a", 0.2244, 0.4469, 0.1602], ["Ti", "1a", 0.2584, 0.9951, 0.749], ["Ti", "1a", 0.2621, 0.0119, 0.2507], ["Ti", "1a", 0.3739, 0.7413, 0.623], ["Ti", "1a", 0.4675, 0.9365, 0.9079], ["Ti", "1a", 0.4874, 0.4935, 0.4987], ["Ti", "1a", 0.4971, 0.4966, 0.0009], ["Ti", "1a", 0.5289, 0.0573, 0.0924], ["Ti", "1a", 0.6268, 0.2531, 0.3742], ["Ti", "1a", 0.7205, 0.4378, 0.6515], ["Ti", "1a", 0.7365, 0.9933, 0.7482], ["Ti", "1a", 0.7532, 0.0133, 0.2502], ["Ti", "1a", 0.7793, 0.5586, 0.8422], ["Ti", "1a", 0.9676, 0.9397, 0.4056], ["Ti", "1a", 0.995, 0.4978, 0.499], ["O", "1a", 0.0585, 0.1136, 0.1854], ["O", "1a", 0.0608, 0.122, 0.697], ["O", "1a", 0.0728, 0.6624, 0.1918], ["O", "1a", 0.0859, 0.6346, 0.6877], ["O", "1a", 0.1644, 0.8455, 0.0561], ["O", "1a", 0.1763, 0.838, 0.5577], ["O", "1a", 0.1832, 0.3657, 0.0594], ["O", "1a", 0.1881, 0.382, 0.5605], ["O", "1a", 0.3026, 0.6043, 0.937], ["O", "1a", 0.3144, 0.1203, 0.4371], ["O", "1a", 0.3165, 0.1505, 0.9422], ["O", "1a", 0.3155, 0.616, 0.4428], ["O", "1a", 0.4313, 0.3659, 0.8125], ["O", "1a", 0.4321, 0.8603, 0.8087], ["O", "1a", 0.4432, 0.3554, 0.308], ["O", "1a", 0.4486, 0.8918, 0.3099], ["O", "1a", 0.5563, 0.1117, 0.6825], ["O", "1a", 0.5582, 0.6317, 0.6903], ["O", "1a", 0.5733, 0.1455, 0.1901], ["O", "1a", 0.5924, 0.6629, 0.1918], ["O", "1a", 0.655, 0.8472, 0.5619], ["O", "1a", 0.6645, 0.3534, 0.5521], ["O", "1a", 0.682, 0.8454, 0.0561], ["O", "1a", 0.6971, 0.3916, 0.0634], ["O", "1a", 0.8064, 0.1292, 0.4387], ["O", "1a", 0.811, 0.6309, 0.4363], ["O", "1a", 0.8136, 0.6268, 0.9371], ["O", "1a", 0.8336, 0.1507, 0.942], ["O", "1a", 0.9171, 0.3557, 0.3074], ["O", "1a", 0.9353, 0.3676, 0.8119], ["O", "1a", 0.9379, 0.8748, 0.815], ["O", "1a", 0.9393, 0.8772, 0.3115]], "relaxed_in": "r²SCAN+U (U = 1.4 eV on Ti)", "starting_structure": "a calculated one from the Materials Project"}, "ground_state": {"method": "r²SCAN+U", "program": "our DFT code", "energy_above_hull_meV_per_atom": 57, "magnetic_order": "ferrimagnetic", "kind_of_order_is_decided_in_this_method": false}, "notes_on_the_results": {"notes": ["The remaining notes are on the crystal's structure and ground state.", "The crystal's relaxation began in space group Cm with 56 atoms in the primitive cell, and didn't keep that symmetry.", "The crystal lies 57 meV per atom above another structure of this formula, one from the Materials Project in space group P4_1.", "The magnetic order is undecided, since the lowest states are too close to rank with confidence.", "Against the structure on which the magnetic orders were first compared, the lowest one's relaxation shifts atoms by up to 0.09 Å.", "The electrons with a U may settle in several states, and this is the lowest that a search found in this cell."]}, "run_times": {"this_property": ["Our DFT code, r²SCAN+U single point with density of states (56 atoms, 108 k-points, 363-point k-mesh for the density of states, spin-polarised): 23 min on 32 vCPUs (Intel Xeon)."]}}